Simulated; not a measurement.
{"formula": "Pb3ZrTi2O9", "space_group": "Cm", "property": "electric field gradients and quadrupole couplings", "method": {"name": "r²SCAN", "program": "dft", "known_error": "In our tests on 74 crystals, 83 quadrupole couplings of various elements lay typically 10% from the measured ones, and within 25% four times in five, though small ones can be far off."}, "notes": ["The gradients are for atoms at rest. Vzz is the tensor's principal value of largest size. A coupling is the size of eQVzz/h, for the isotope's tabulated quadrupole moment Q (Stone, IAEA, INDC(NDS)-0833, 2021). A site's number counts its element's sites in the structure's order.", "Spin–orbit coupling is left out, which can move the gradients at and beside Pb. In our tests it moved some heavy elements' by next to nothing, and Bi's in Bi₂Se₃ by over half.", "We haven't compared a gradient at Pb1, Pb2 and Pb3 with measurement, so the known error doesn't cover it.", "The remaining notes are on the crystal's structure and ground state.", "The gap in r²SCAN is typically 20 to 30% too narrow, by our tests."], "caution": "Some of these results are doubtful; see the notes after them.", "values": {"sites": {"Pb1": {"Vzz_1e21_V_per_m2": -7.58, "asymmetry": 0.66}, "Pb2": {"Vzz_1e21_V_per_m2": -15.5, "asymmetry": 0.38}, "Pb3": {"Vzz_1e21_V_per_m2": -12.0, "asymmetry": 0.11}, "Zr": {"Vzz_1e21_V_per_m2": 5.22, "asymmetry": 0.18, "isotope": "91Zr", "quadrupole_coupling_size_MHz": 22.2, "highest_NQR_line_MHz": 6.62}, "Ti1": {"Vzz_1e21_V_per_m2": 2.94, "asymmetry": 0.0, "Vzz_axis": "towards a neighbouring O", "isotope": "49Ti", "quadrupole_coupling_size_MHz": 17.5, "highest_NQR_line_MHz": 3.76}, "Ti2": {"Vzz_1e21_V_per_m2": -1.44, "asymmetry": 0.81, "Vzz_axis": "at 28° to its shortest bond (to O)", "isotope": "49Ti", "quadrupole_coupling_size_MHz": 8.61, "highest_NQR_line_MHz": 1.71}, "O1": {"Vzz_1e21_V_per_m2": -1.45, "asymmetry": 0.85, "isotope": "17O", "quadrupole_coupling_size_MHz": 0.9, "highest_NQR_line_MHz": 0.244}, "O2": {"Vzz_1e21_V_per_m2": -1.56, "asymmetry": 0.24, "isotope": "17O", "quadrupole_coupling_size_MHz": 0.965, "highest_NQR_line_MHz": 0.286}, "O3": {"Vzz_1e21_V_per_m2": -0.55, "asymmetry": 0.56, "isotope": "17O", "quadrupole_coupling_size_MHz": 0.342, "highest_NQR_line_MHz": 0.097}, "O4": {"Vzz_1e21_V_per_m2": -1.07, "asymmetry": 1.0, "isotope": "17O", "quadrupole_coupling_size_MHz": 0.665, "highest_NQR_line_MHz": 0.176}, "O5": {"Vzz_1e21_V_per_m2": -1.5, "asymmetry": 0.25, "isotope": "17O", "quadrupole_coupling_size_MHz": 0.93, "highest_NQR_line_MHz": 0.276}, "O6": {"Vzz_1e21_V_per_m2": 1.43, "asymmetry": 0.99, "isotope": "17O", "quadrupole_coupling_size_MHz": 0.887, "highest_NQR_line_MHz": 0.235}}}, "structure": {"cell": {"a": 10.276, "b": 5.604, "c": 7.035, "beta": 94.12}, "sites": [["Pb", "2a", 0, 0, 0], ["Pb", "2a", 0.3231, 0, 0.6337], ["Pb", "2a", 0.6577, 0, 0.3081], ["Zr", "2a", 0.6818, 0, 0.8039], ["Ti", "2a", 0.0066, 0, 0.4733], ["Ti", "2a", 0.3522, 0, 0.1323], ["O", "2a", 0.2168, 0, 0.275], ["O", "2a", 0.5385, 0, 0.9697], ["O", "2a", 0.8699, 0, 0.6121], ["O", "4b", 0.1232, 0.2377, 0.6052], ["O", "4b", 0.2997, 0.2449, 0.9496], ["O", "4b", 0.4615, 0.2527, 0.2828]], "relaxed_in": "r²SCAN", "starting_structure": "a calculated one from the Alexandria database"}, "ground_state": {"method": "r²SCAN", "program": "dft", "energy_above_hull_meV_per_atom": 20, "magnetic_order": "none"}, "notes_on_the_results": {"notes": ["Where the asymmetry is near 1, Vzz's sign and axis say little."]}, "run_times": {"this_property": ["r²SCAN single point with electric field gradients (15 atoms, 240 k-points): 12 s on 16 vCPUs (AMD EPYC)."]}}